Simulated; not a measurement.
{"material": "amorphous SiO₂/largely crystalline HfO₂ with an oxide layer of 50% Ce and 50% Ti", "family": "dipole layers between amorphous silica and largely crystalline hafnia", "design": {"dopant": "Ti", "codopant": "Ce", "share": 50}, "added_cations_1e14_per_cm2": {"Ce": 3.63, "Ti": 3.63}, "method": "Learned potentials made this structure. NEP89 quenched the two films, and PET-MAD relaxed them, and then, with every mass set to 25 u, melted the middle of the stack at 5000 K, held it at 3200 K for 4.5 ps, cooled it to 1400 K in 9 ps and then to 100 K, and relaxed it. r²SCAN at 500 eV (PAW, Γ point, dipole correction) then relaxed it for up to 12 steps, towards 0.12 eV/Å. Atoms tagged 0 stayed where the potentials put them, and those tagged 2 moved as one body. The undoped stacks' and crystalline oxides' values were calculated beforehand in the DFT code, with the same PAW files. A threshold shift is the vacuum step of a blank, which is the same stack with a layer of HfO₂, less this stack's.", "check_against_measurements": "This method missed its check: for six elements, differences between mean shifts were 0.32 V off, where 0.25 was allowed and predicting no change gives 0.44. That supports a large change's direction, and not its size. The other quantities are unchecked. No measured shift was compared for Ce. Measured with Ti alone, in other stacks: about +0.25 V for 1 nm of its oxide (Maeng et al., Applied Physics Letters 96, 082905, 2010).", "limits": "There is no silicon channel, gate metal or fixed charge, and the layer was put at the interface by hand. The potentials have no explicit long-range electrostatics. PET-MAD's energies favour large dipoles more than r²SCAN's do, so it probably exaggerates differences between layers. The slab's free faces can set its gap. The melt's height is fixed by an assumed volume for each oxide, which the added thickness mostly repeats.", "note": "This is one small glass. Its step scatters from glass to glass by 0.6 to 1.2 V, depending on the layer, so only the mean of many is a prediction. A state's shares are as the DFT code divides it among the atoms, and another division would give other shares.", "zero_of_the_shifts": "The blank only adds HfO₂ to HfO₂, which should shift nothing, yet its vacuum step lies 0.26 ± 0.05 V from that of the stack with no layer, for an unknown cause. So the zero of these shifts is unsure by about that much, and those from the blank were mostly more negative than the measured ones.", "threshold_shift_of_all_cells_V": {"mean": -0.348, "standard_error": 0.055, "cells": 124, "mean_from_the_stack_with_no_layer": -0.085}, "r2SCAN": {"vacuum_step_hafnia_less_silica_eV": -1.278, "slab_gap_eV": 1.572, "highest_filled_state_shares": {"Si": 0.0, "O": 0.94, "Hf": 0.04, "Ce": 0.01, "Ti": 0.0}, "lowest_empty_state_shares": {"Si": 0.0, "O": 0.04, "Hf": 0.0, "Ce": 0.95, "Ti": 0.0}, "threshold_shift_V": -0.805, "largest_force_left_eV_per_angstrom": 0.051, "dopants": {"Ce": {"effective_coordination_number": 5.3, "oxygen_bond_angstrom": 2.231, "share_of_its_oxygens_on_Si": 0.25, "share_of_its_oxygens_on_Hf": 0.65}, "Ti": {"effective_coordination_number": 4.54, "oxygen_bond_angstrom": 1.892, "share_of_its_oxygens_on_Si": 0.39, "share_of_its_oxygens_on_Hf": 0.78}}, "Si_O_Si_bridges": 37, "oxygens_on_one_Si": 22, "O_O_bonds": 0}, "structure_from_the_learned_potentials": {"cell_angstrom": [10.5, 10.5, 29.0], "elements": "Si Si Si O O Si O Si O O O O O Si O Si O Si O O O Si O O Si O O O O O Si Si Si O Si Si O Si O O O O Si O Si O O O O O Si Si O O O Si Si O O O Si O O Si O O O O O O O O Hf O O O Hf O O O O O O O O O O O Hf Hf O O O O Hf O Hf Hf Hf Hf Hf O O O O Hf O Hf O Hf Hf O O O O Hf O O Hf O Hf Hf Hf O O Hf Hf O Hf Hf O O O O Hf O O O O O O O O O Ce Ce O Ce O O O Ti Ce O O Ti O Ti O O O O O O O O Ti O", "tags": "100000100111101010100010000011111100110000011010001111111110111101101000122212212212222111111221112121211212122211211122211221112212212111221221111111111111111111111111", "positions_angstrom": [[2.8, 8.975, 11.937], [4.351, 6.326, 8.685], [2.448, 8.462, 7.836], [2.838, 4.144, 5.996], [7.627, 9.33, 5.138], [5.653, 1.527, 7.585], [4.942, 0.948, 8.919], [7.677, 0.293, 5.833], [6.146, 0.677, 6.266], [2.206, 7.461, 11.595], [4.135, 6.602, 14.707], [3.343, 9.935, 10.758], [3.872, 8.828, 13.136], [7.079, 5.138, 5.938], [0.507, 1.437, 11.406], [1.261, 4.443, 6.246], [2.071, 4.79, 10.296], [0.442, 7.311, 6.187], [4.796, 2.855, 13.935], [1.574, 8.473, 6.453], [0.241, 3.421, 5.445], [9.214, 2.897, 5.761], [2.834, 3.753, 14.944], [8.537, 1.519, 5.102], [8.112, 7.9, 5.768], [5.745, 7.101, 8.527], [7.882, 7.853, 7.389], [10.353, 6.924, 7.638], [10.21, 3.539, 10.095], [10.114, 8.307, 14.495], [10.495, 7.528, 9.161], [1.058, 0.832, 12.805], [6.759, 5.829, 12.701], [0.035, 6.087, 9.897], [7.291, 6.694, 8.378], [4.309, 4.074, 6.674], [5.671, 7.096, 12.591], [1.452, 6.676, 16.896], [3.362, 9.729, 8.184], [4.557, 2.524, 6.987], [8.149, 4.062, 5.377], [8.451, 0.153, 7.25], [8.473, 1.536, 8.119], [9.576, 8.446, 10.123], [4.339, 10.067, 9.472], [7.405, 5.312, 7.53], [1.404, 8.349, 9.076], [3.285, 7.091, 7.75], [7.002, 2.208, 8.189], [9.685, 7.836, 5.334], [4.859, 7.78, 13.876], [9.683, 2.192, 10.824], [7.816, 6.639, 9.857], [4.058, 6.326, 10.288], [9.106, 1.941, 16.561], [9.184, 3.206, 15.519], [3.327, 2.255, 14.461], [9.019, 1.285, 9.623], [10.368, 0.744, 13.864], [4.376, 4.826, 8.109], [2.81, 5.89, 11.256], [6.64, 4.537, 11.725], [3.25, 1.257, 15.696], [0.681, 4.661, 9.468], [0.984, 4.418, 7.866], [2.361, 1.714, 13.26], [5.825, 8.519, 14.935], [9.368, 2.627, 7.359], [0.228, 5.763, 12.705], [7.318, 6.586, 5.204], [1.026, 5.926, 5.608], [5.529, 4.662, 5.749], [8.375, 0.543, 13.486], [3.843, 6.362, 22.076], [6.33, 1.116, 23.835], [3.843, 9.862, 22.077], [9.324, 1.35, 18.682], [6.372, 6.362, 21.878], [1.125, 6.358, 21.899], [0.52, 5.853, 17.982], [6.329, 4.614, 23.832], [3.53, 1.108, 23.896], [7.844, 1.037, 20.182], [8.77, 8.11, 23.898], [1.084, 4.609, 23.855], [6.33, 8.119, 23.828], [9.099, 2.855, 22.083], [7.764, 8.344, 19.827], [6.65, 9.927, 19.715], [1.283, 6.31, 19.881], [5.164, 8.316, 20.247], [0.022, 4.647, 20.264], [8.118, 5.629, 19.2], [6.372, 9.869, 21.874], [2.381, 6.359, 23.478], [2.494, 1.026, 19.523], [1.293, 4.769, 13.996], [6.655, 2.974, 13.01], [10.217, 1.107, 22.378], [9.684, 9.095, 16.281], [7.622, 9.86, 23.463], [2.68, 7.845, 19.89], [1.126, 9.86, 21.897], [6.35, 5.015, 14.096], [7.79, 2.643, 14.717], [2.381, 2.858, 23.478], [8.539, 9.477, 12.335], [10.214, 4.607, 22.381], [5.282, 6.574, 18.404], [7.622, 6.36, 23.465], [2.381, 9.859, 23.479], [9.099, 9.858, 22.081], [8.129, 10.238, 15.312], [10.297, 10.289, 17.86], [6.374, 2.858, 21.875], [1.634, 2.86, 19.743], [3.038, 9.467, 17.966], [0.06, 1.15, 20.268], [7.622, 2.856, 23.464], [3.53, 8.109, 23.894], [4.961, 4.612, 22.359], [4.121, 4.797, 18.4], [6.705, 6.713, 19.832], [1.127, 2.854, 21.896], [3.845, 2.861, 22.079], [9.447, 4.562, 18.321], [6.513, 2.641, 19.802], [3.139, 3.031, 18.19], [4.96, 8.113, 22.357], [4.962, 1.112, 22.358], [6.555, 1.04, 12.822], [1.086, 8.111, 23.855], [8.768, 4.606, 23.896], [1.485, 9.748, 12.518], [10.215, 8.11, 22.38], [5.408, 4.444, 20.022], [5.224, 1.076, 20.094], [0.083, 7.986, 20.235], [1.086, 1.111, 23.855], [8.772, 1.106, 23.897], [1.362, 6.044, 15.444], [9.1, 6.359, 22.086], [3.528, 4.611, 23.893], [2.634, 4.774, 19.881], [7.341, 8.433, 10.907], [1.283, 9.681, 19.509], [2.971, 5.167, 12.687], [3.958, 1.006, 17.718], [10.416, 3.433, 14.526], [5.832, 2.454, 17.814], [5.818, 0.622, 15.992], [6.665, 9.321, 16.334], [10.186, 7.713, 12.564], [8.93, 4.535, 16.382], [8.142, 3.056, 18.732], [4.551, 4.814, 14.827], [2.909, 6.511, 17.666], [4.057, 8.064, 18.646], [8.638, 2.333, 12.069], [5.659, 9.274, 9.964], [4.857, 4.59, 16.498], [8.034, 8.212, 16.846], [8.096, 6.717, 12.541], [0.256, 2.886, 18.337], [0.853, 8.147, 16.997], [5.544, 9.328, 17.95], [7.073, 1.66, 16.645], [7.575, 0.31, 17.849]]}, "structure_after_r2SCAN": {"cell_angstrom": [10.5, 10.5, 29.0], "elements": "Si Si Si O O Si O Si O O O O O Si O Si O Si O O O Si O O Si O O O O O Si Si Si O Si Si O Si O O O O Si O Si O O O O O Si Si O O O Si Si O O O Si O O Si O O O O O O O O Hf O O O Hf O O O O O O O O O O O Hf Hf O O O O Hf O Hf Hf Hf Hf Hf O O O O Hf O Hf O Hf Hf O O O O Hf O O Hf O Hf Hf Hf O O Hf Hf O Hf Hf O O O O Hf O O O O O O O O O Ce Ce O Ce O O O Ti Ce O O Ti O Ti O O O O O O O O Ti O", "tags": "100000100111101010100010000011111100110000011010001111111110111101101000122212212212222111111221112121211212122211211122211221112212212111221221111111111111111111111111", "positions_angstrom": [[3.002, 8.89, 11.95], [4.351, 6.326, 8.685], [2.448, 8.462, 7.836], [2.838, 4.144, 5.996], [7.627, 9.33, 5.138], [5.653, 1.527, 7.585], [4.919, 0.98, 8.918], [7.677, 0.293, 5.833], [6.146, 0.677, 6.266], [2.351, 7.4, 11.632], [4.416, 6.511, 14.615], [3.561, 9.792, 10.746], [4.101, 8.75, 13.125], [7.079, 5.138, 5.938], [0.688, 1.338, 11.308], [1.261, 4.443, 6.246], [2.151, 4.815, 10.256], [0.442, 7.311, 6.187], [5.051, 2.792, 13.797], [1.574, 8.473, 6.453], [0.241, 3.421, 5.445], [9.214, 2.897, 5.761], [3.115, 3.666, 14.874], [8.537, 1.519, 5.102], [8.112, 7.9, 5.768], [5.745, 7.101, 8.527], [7.882, 7.853, 7.389], [10.353, 6.924, 7.638], [10.344, 3.504, 10.095], [10.428, 8.285, 14.434], [10.523, 7.513, 9.148], [1.285, 0.785, 12.723], [7.002, 5.774, 12.572], [0.074, 6.088, 9.914], [7.291, 6.694, 8.378], [4.309, 4.074, 6.674], [5.916, 7.056, 12.504], [1.848, 6.692, 16.808], [3.362, 9.729, 8.184], [4.557, 2.524, 6.987], [8.149, 4.062, 5.377], [8.451, 0.153, 7.25], [8.473, 1.536, 8.119], [9.61, 8.464, 10.073], [4.44, 10.031, 9.404], [7.405, 5.312, 7.53], [1.434, 8.321, 9.093], [3.285, 7.091, 7.75], [7.002, 2.208, 8.189], [9.685, 7.836, 5.334], [5.133, 7.711, 13.824], [9.858, 2.132, 10.776], [7.844, 6.668, 9.851], [4.154, 6.321, 10.291], [9.442, 1.921, 16.471], [9.488, 3.172, 15.416], [3.599, 2.18, 14.348], [9.08, 1.278, 9.605], [10.616, 0.701, 13.804], [4.376, 4.826, 8.109], [2.93, 5.841, 11.25], [6.864, 4.489, 11.592], [3.582, 1.176, 15.58], [0.746, 4.67, 9.465], [0.984, 4.418, 7.866], [2.601, 1.664, 13.15], [6.138, 8.447, 14.846], [9.368, 2.627, 7.359], [0.486, 5.698, 12.684], [7.318, 6.586, 5.204], [1.026, 5.926, 5.608], [5.529, 4.662, 5.749], [8.627, 0.504, 13.439], [4.321, 6.352, 21.989], [6.808, 1.106, 23.748], [4.321, 9.851, 21.991], [9.734, 1.356, 18.596], [6.85, 6.352, 21.792], [1.603, 6.348, 21.813], [0.914, 5.894, 17.904], [6.807, 4.603, 23.746], [4.009, 1.098, 23.809], [8.284, 1.021, 20.098], [9.248, 8.1, 23.812], [1.563, 4.598, 23.769], [6.808, 8.108, 23.742], [9.577, 2.845, 21.997], [8.188, 8.33, 19.735], [7.078, 9.91, 19.629], [1.718, 6.306, 19.796], [5.6, 8.304, 20.154], [0.477, 4.619, 20.162], [8.568, 5.655, 19.093], [6.85, 9.859, 21.788], [2.86, 6.349, 23.392], [2.927, 1.035, 19.42], [1.572, 4.715, 13.964], [6.92, 2.928, 12.901], [10.695, 1.097, 22.292], [10.058, 9.1, 16.205], [8.101, 9.85, 23.376], [3.115, 7.825, 19.812], [1.604, 9.85, 21.811], [6.626, 4.954, 13.969], [8.069, 2.618, 14.645], [2.859, 2.848, 23.392], [8.739, 9.395, 12.352], [10.692, 4.597, 22.294], [5.694, 6.56, 18.306], [8.101, 6.35, 23.379], [2.86, 9.849, 23.393], [9.577, 9.848, 21.995], [8.444, 10.22, 15.273], [10.693, 10.286, 17.783], [6.852, 2.848, 21.789], [2.042, 2.872, 19.634], [3.449, 9.471, 17.898], [0.505, 1.168, 20.165], [8.1, 2.846, 23.378], [4.008, 8.099, 23.808], [5.439, 4.602, 22.273], [4.541, 4.79, 18.317], [7.136, 6.695, 19.733], [1.605, 2.843, 21.81], [4.323, 2.85, 21.993], [9.87, 4.564, 18.202], [6.947, 2.627, 19.721], [3.543, 3.031, 18.088], [5.438, 8.103, 22.27], [5.44, 1.101, 22.272], [6.818, 0.975, 12.746], [1.564, 8.1, 23.769], [9.247, 4.596, 23.81], [1.705, 9.7, 12.487], [10.693, 8.099, 22.294], [5.857, 4.441, 19.924], [5.664, 1.057, 20.014], [0.534, 7.982, 20.142], [1.564, 1.101, 23.769], [9.25, 1.096, 23.811], [1.719, 6.002, 15.384], [9.578, 6.349, 22.0], [4.007, 4.601, 23.807], [3.076, 4.772, 19.783], [7.47, 8.498, 10.878], [1.707, 9.691, 19.429], [3.189, 5.063, 12.625], [4.345, 1.001, 17.613], [10.71, 3.344, 14.405], [6.256, 2.44, 17.737], [6.148, 0.568, 15.922], [7.017, 9.252, 16.253], [10.384, 7.635, 12.516], [9.303, 4.517, 16.273], [8.583, 3.081, 18.695], [4.835, 4.726, 14.732], [3.313, 6.518, 17.563], [4.473, 8.052, 18.566], [8.873, 2.3, 12.056], [5.85, 9.319, 9.763], [5.2, 4.528, 16.388], [8.417, 8.186, 16.754], [8.339, 6.661, 12.457], [0.675, 2.884, 18.211], [1.262, 8.17, 16.859], [5.952, 9.291, 17.863], [7.425, 1.601, 16.555], [7.954, 0.294, 17.78]]}, "run_times": ["melt and quench of 2 cells with the learned potential PET-MAD, 64 runs (168 atoms): 2,435 to 5,540 s each on 4 vCPUs (AMD EPYC, Intel Xeon).", "r²SCAN relaxation, 128 runs (168 atoms): 388 to 6,854 s each on 16 vCPUs (AMD EPYC, Intel Xeon).", "HSE06 single point, 3 runs (168 atoms): 588 to 840 s each on 16 vCPUs (AMD EPYC)."]}